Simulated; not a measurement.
{"formula": "Mg6In5Ge", "space_group": "P2/m", "property": "plasma frequency and Fermi velocity", "method": {"name": "r²SCAN", "program": "The DFT code and BoltzTraP2 26.3.1", "known_error": "In our tests on 28 metals, its plasma frequencies missed the measured ones by 13% in the median and were mostly too high, most of all in the magnets Fe and FeSn, at 1.7 and 2.6 times the measured."}, "caution": "Some of these results are doubtful; see the notes after them.", "structure": {"cell": {"a": 5.329, "b": 6.484, "c": 7.675, "beta": 93.27}, "sites": [["Mg", "2i", 0, 0.2576, 0], ["Mg", "4o", 0.3418, 0.2548, 0.675], ["In", "1d", 0.5, 0, 0], ["In", "2m", 0.1633, 0, 0.3344], ["In", "2n", 0.1635, 0.5, 0.3349], ["Ge", "1e", 0.5, 0.5, 0]], "relaxed_in": "r²SCAN", "starting_structure": "a calculated one from the Alexandria database"}, "values": {"plasma_frequency_eV": null, "rms_fermi_velocity_1e5_m_per_s": null, "resistivity_times_mean_free_path_1e-16_ohm_m2": null}, "ground_state": {"method": "r²SCAN", "program": "dft", "energy_above_hull_meV_per_atom": 72, "magnetic_order": "none"}, "notes_on_the_results": {"notes": ["The sums over the Fermi surface are at 300 K, without spin–orbit coupling. The plasma frequency is Drude's, unscreened. All electrons are taken to have one mean free path λ, which isn't calculated. Correlations that make electrons heavier are left out. The figures below failed a check, so they are only a guide, and aren't given as values.", "The plasma frequency is 7.86 eV at 15° from [10−1], 7.33 along b and 7.04 at 6° from [101], with a root mean square of 7.42. The root-mean-square velocity is 11.4 × 10⁵ m/s. On their own k-mesh, these sums have 0.36 states per eV and atom at the Fermi level.", "The resistivity times λ is 9.97 × 10⁻¹⁶ Ω m² at 19° from [10−1], 11.2 along b and 11.5 along [101], with a harmonic mean of 10.8.", "These figures fail our check of the slopes at some points, where the interpolated ones are about 6% too shallow."]}, "run_times": {"this_property": ["r²SCAN single point with band energies, 18 runs (12 atoms, 180 k-points): from 9 s (bands at 220 k-points) to 72 s (bands at 2,102 k-points) on 16 vCPUs (AMD EPYC), summing to 12 min.", "BoltzTraP2, band interpolation and Boltzmann transport, 4 runs (12 atoms): from 12 s (7 bands, 88 irreducible k-points) to 25 s (8 bands, 1,636 irreducible k-points) on 4 vCPUs (AMD EPYC), summing to 72 s.", "BoltzTraP2, band interpolation and Boltzmann transport, 2 runs (12 atoms, 8 bands): 58 s (4,558 irreducible k-points) and 7.4 min (12,614 irreducible k-points) on 32 vCPUs (Intel Xeon).", "Together these used 7.7 vCPU-hours."]}}